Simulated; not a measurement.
{"formula": "AgZnAsS3", "space_group": "Cc", "property": "Raman spectrum", "method": {"name": "harmonic modes at Γ, from force constants, Born charges and Raman tensors by perturbation theory in r²SCAN, with Placzek's formula for a powder's areas at 532 nm and 300 K, off resonance", "program": "The DFT code, with our own scripts for the modes, their symmetries and their areas", "known_error": "In our tests on 40 insulators, half of 110 measured Raman lines were met within 1.4%, and nine in ten within 7%; the line of largest area was the one that is measured strongest in 8 of 10 crystals (whose spectra we took from memory), and no efficiency was set against a measured one."}, "notes": ["Strongest means of largest area. Widths aren't calculated, and a narrow line may stand taller.", "Only a few kinds of bond are examined in naming a mode's motion, so it may also stretch others.", "Stability away from Γ wasn't calculated.", "The remaining notes are on the crystal's structure and ground state.", "r²SCAN puts Cu's and Ag's filled d levels too high, so such a compound's gap is typically 0.6 to 1.1 eV too narrow, and can close."], "caution": "Some of these results are doubtful; see the notes after them.", "values": {"lines_allowed_by_symmetry": 33, "strongest_line_cm-1": 372, "strongest_line_percent_of_area": 21, "strongest_line_efficiency_1e-9_per_cm_per_sr": 3000, "total_efficiency_1e-9_per_cm_per_sr": 14000, "lines": [{"frequency_cm-1": 36, "symmetry": "A″", "area_percent_of_strongest": null, "kinetic_energy_and_motion": "Ag 75%"}, {"frequency_cm-1": 37, "symmetry": "A′", "area_percent_of_strongest": null, "kinetic_energy_and_motion": "Ag 79%"}, {"frequency_cm-1": 49, "symmetry": "A″", "area_percent_of_strongest": null, "kinetic_energy_and_motion": "Ag 72%"}, {"frequency_cm-1": 57, "symmetry": "A′", "area_percent_of_strongest": 8, "kinetic_energy_and_motion": "Ag 60%, Zn 20%, S 16%"}, {"frequency_cm-1": 71, "symmetry": "A″", "area_percent_of_strongest": 5, "kinetic_energy_and_motion": "Ag 45%, As 30%"}, {"frequency_cm-1": 76, "symmetry": "A′", "area_percent_of_strongest": 3, "kinetic_energy_and_motion": "Ag 53%, Zn 22%"}, {"frequency_cm-1": 84, "symmetry": "A′", "area_percent_of_strongest": 5, "kinetic_energy_and_motion": "Zn 48%, S 21%, As 20%"}, {"frequency_cm-1": 87, "symmetry": "A″", "area_percent_of_strongest": 11, "kinetic_energy_and_motion": "Zn 50%, Ag 26%, S 20%"}, {"frequency_cm-1": 106, "symmetry": "A″", "area_percent_of_strongest": 12, "kinetic_energy_and_motion": "As 38%, Zn 37%"}, {"frequency_cm-1": 115, "symmetry": "A′", "area_percent_of_strongest": 9, "kinetic_energy_and_motion": "As 41%, Zn 24%, S 23%"}, {"frequency_cm-1": 122, "symmetry": "A″", "area_percent_of_strongest": 16, "kinetic_energy_and_motion": "Zn 35%, S 34%, As 29%"}, {"frequency_cm-1": 136, "symmetry": "A″", "area_percent_of_strongest": 16, "kinetic_energy_and_motion": "As 38%, S 23%, Zn 22%"}, {"frequency_cm-1": 138, "symmetry": "A′", "area_percent_of_strongest": 9, "kinetic_energy_and_motion": "Zn 37%, As 37%, S 23%"}, {"frequency_cm-1": 147, "symmetry": "A″", "area_percent_of_strongest": 27, "kinetic_energy_and_motion": "Zn 41%, As 28%, S 28%"}, {"frequency_cm-1": 157, "symmetry": "A′", "area_percent_of_strongest": 11, "kinetic_energy_and_motion": "Zn 36%, As 32%, S 31%"}, {"frequency_cm-1": 190, "symmetry": "A″", "area_percent_of_strongest": 5, "kinetic_energy_and_motion": "S 70%"}, {"frequency_cm-1": 191, "symmetry": "A′", "area_percent_of_strongest": 36, "kinetic_energy_and_motion": "S 73%"}, {"frequency_cm-1": 216, "symmetry": "A″", "area_percent_of_strongest": 6, "kinetic_energy_and_motion": "S 85%"}, {"frequency_cm-1": 218, "symmetry": "A′", "area_percent_of_strongest": 10, "kinetic_energy_and_motion": "S 85%"}, {"frequency_cm-1": 222, "symmetry": "A′", "area_percent_of_strongest": 22, "kinetic_energy_and_motion": "S 76%, As 17%"}, {"frequency_cm-1": 233, "symmetry": "A″", "area_percent_of_strongest": 3, "kinetic_energy_and_motion": "S 69%, Zn 24%"}, {"frequency_cm-1": 260, "symmetry": "A′", "area_percent_of_strongest": 20, "kinetic_energy_and_motion": "S 72%, Zn 19%; stretches Zn–S"}, {"frequency_cm-1": 266, "symmetry": "A″", "area_percent_of_strongest": 27, "kinetic_energy_and_motion": "S 78%; stretches Zn–S and As–S"}, {"frequency_cm-1": 275, "symmetry": "A′", "area_percent_of_strongest": 18, "kinetic_energy_and_motion": "S 81%; stretches Zn–S"}, {"frequency_cm-1": 279, "symmetry": "A″", "area_percent_of_strongest": 5, "kinetic_energy_and_motion": "S 73%; stretches Zn–S"}, {"frequency_cm-1": 299, "symmetry": "A′", "area_percent_of_strongest": 6, "kinetic_energy_and_motion": "S 80%, Zn 15%; stretches Zn–S"}, {"frequency_cm-1": 304, "symmetry": "A′", "area_percent_of_strongest": 28, "kinetic_energy_and_motion": "S 83%, As 16%; stretches As–S"}, {"frequency_cm-1": 304, "symmetry": "A″", "area_percent_of_strongest": 11, "kinetic_energy_and_motion": "S 91%; stretches Zn–S"}, {"frequency_cm-1": 321, "symmetry": "A″", "area_percent_of_strongest": 19, "kinetic_energy_and_motion": "S 90%; stretches Zn–S"}, {"frequency_cm-1": 336, "symmetry": "A′", "area_percent_of_strongest": 12, "kinetic_energy_and_motion": "S 78%, As 20%; stretches As–S"}, {"frequency_cm-1": 338, "symmetry": "A″", "area_percent_of_strongest": 6, "kinetic_energy_and_motion": "S 78%, As 21%; stretches As–S"}, {"frequency_cm-1": 372, "symmetry": "A′", "area_percent_of_strongest": 100, "kinetic_energy_and_motion": "S 81%, As 18%; stretches As–S"}, {"frequency_cm-1": 383, "symmetry": "A″", "area_percent_of_strongest": 8, "kinetic_energy_and_motion": "S 81%, As 18%; stretches As–S"}], "optical_modes_by_where_symmetry_allows_them": {"Raman and infrared": "16A′ + 17A″"}, "mean_electronic_permittivity": 7.36}, "structure": {"cell": {"a": 6.578, "b": 11.089, "c": 7.619, "beta": 115.04}, "sites": [["Ag", "4a", 0, 0.0425, 0], ["Zn", "4a", 0.0293, 0.2865, 0.5298], ["As", "4a", 0.4974, 0.1364, 0.5012], ["S", "4a", 0.379, 0.3708, 0.1547], ["S", "4a", 0.423, 0.2706, 0.7038], ["S", "4a", 0.4261, 0.0338, 0.1248]], "relaxed_in": "r²SCAN", "starting_structure": "a calculated one from the Alexandria database"}, "ground_state": {"method": "r²SCAN", "program": "dft", "energy_above_hull_meV_per_atom": 35, "magnetic_order": "none"}, "notes_on_the_results": {"notes": ["Its lines under 50 cm⁻¹ aren't counted among the strongest, in the shares or in the efficiencies. They lie close to the laser's own line, and their areas go nearly as the inverse square of an unsure frequency. As calculated, and in percent of the strongest line above 50 cm⁻¹, those areas are 3 at 36, 5 at 37 and 2 at 49 cm⁻¹.", "In the vibration at 372 cm⁻¹, with the largest move of an atom taken as 0.1 Å, the first-order changes of length include +0.02 to +0.13 Å for As–S (2.25 to 2.34 Å long, and changing most at 2.25), −0.06 to 0.00 Å for Zn–S (2.32 to 2.39 Å long, and changing most at 2.32) and −0.02 to 0.00 Å for Ag–S (2.54 to 2.76 Å long, and changing most at 2.55).", "For the three strongest lines above 50 cm⁻¹, the sites with at least 15% of the kinetic energy are: S3 (61%), As (18%) and S1 (18%) in the A′ line at 372 cm⁻¹; S3 (52%) and S2 (17%) in the A′ line at 191 cm⁻¹; S2 (67%) and As (16%) in the A′ line at 304 cm⁻¹. An element's sites are numbered in the structure's order.", "With a least direct gap of only 2.49 eV in r²SCAN, the Raman strengths are rough, and in our test a gap of 1.2 eV gave ZnO the wrong strongest line. They grow fast as a gap narrows, so any error in the gap shows in them, and a laser of 2.33 eV that is near the real gap, or above it, gives other strengths, by resonance.", "Polar modes are given at their transverse frequencies, with only the Raman area that is scattered within about 15 cm⁻¹ of those. Their longitudinal and oblique waves scatter at other frequencies, up to 392 cm⁻¹, and are left out of the lines, the total and the shares."]}, "run_times": {"this_property": ["r²SCAN DFPT Γ-point phonons, permittivity and Born charges with their ground state (12 atoms, 63 k-points, further k-points of its own for the field's response): 50 s on 16 vCPUs (AMD EPYC).", "r²SCAN DFPT Raman tensors and χ⁽²⁾ with their ground state (12 atoms, 48 k-points, 5×5×5 k-mesh for the density and further k-points of its own for the field's response): 2.6 min on 16 vCPUs (AMD EPYC).", "Together these used 56 vCPU-minutes."]}}